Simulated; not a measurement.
{"formula": "BaAgSn2S6", "space_group": "C2/c", "property": "electric field gradients and quadrupole couplings", "method": {"name": "r²SCAN+rVV10", "program": "dft", "known_error": "In our tests on 74 crystals, 83 quadrupole couplings of various elements lay typically 10% from the measured ones, and within 25% four times in five, though small ones can be far off."}, "notes": ["The gradients are for atoms at rest. Vzz is the tensor's principal value of largest size. A coupling is the size of eQVzz/h, for the isotope's tabulated quadrupole moment Q (Stone, IAEA, INDC(NDS)-0833, 2021). A site's number counts its element's sites in the structure's order.", "Spin–orbit coupling is left out, which can move the gradients at and beside Sn. In our tests it moved some heavy elements' by next to nothing, and Bi's in Bi₂Se₃ by over half."], "caution": "Some of these results are doubtful; see the notes after them.", "structure": {"cell": {"a": 14.149, "b": 11.69, "c": 6.777, "beta": 112.94}, "sites": [["Ag", "4e", 0, 0.1034, 0.25], ["Ba", "4e", 0, 0.6917, 0.25], ["Sn", "8f", 0.2329, 0.3944, 0.3892], ["S", "8f", 0.1016, 0.0803, 0.6296], ["S", "8f", 0.1285, 0.484, 0.5551], ["S", "8f", 0.161, 0.2137, 0.2271]], "relaxed_in": "r²SCAN+rVV10", "starting_structure": "a calculated one from the Alexandria database"}, "values": {"sites": {"Ag": {"Vzz_1e21_V_per_m2": -3.08, "asymmetry": 0.32}, "Ba": {"Vzz_1e21_V_per_m2": -6.2, "asymmetry": 0.49, "isotope": "137Ba", "quadrupole_coupling_size_MHz": 35.4, "highest_NQR_line_MHz": 18.4}, "Sn": {"Vzz_1e21_V_per_m2": 13.4, "asymmetry": 0.63}, "S1": {"Vzz_1e21_V_per_m2": -13.0, "asymmetry": 0.68, "Vzz_axis": "at 90° to its shortest bond (to Sn)", "isotope": "33S", "quadrupole_coupling_size_MHz": 21.8, "highest_NQR_line_MHz": 11.7}, "S2": {"Vzz_1e21_V_per_m2": -12.6, "asymmetry": 0.94, "Vzz_axis": "at 89° to its shortest bond (to Sn)", "isotope": "33S", "quadrupole_coupling_size_MHz": 21.1, "highest_NQR_line_MHz": 12.0}, "S3": {"Vzz_1e21_V_per_m2": 10.3, "asymmetry": 0.33, "Vzz_axis": "towards a neighbouring Sn", "isotope": "33S", "quadrupole_coupling_size_MHz": 17.3, "highest_NQR_line_MHz": 8.79}}}, "ground_state": {"method": "r²SCAN+rVV10", "program": "dft", "energy_above_hull_meV_per_atom": 105, "magnetic_order": "none"}, "notes_on_the_results": {"notes": ["By Löwdin's projections, S1's p orbital along the axis of Vzz holds 1.76 electrons, and the two across it 1.45 each on average; S2's p orbital along the axis of Vzz holds 1.77 electrons, and the two across it 1.45 each on average; S3's p orbital along the axis of Vzz holds 1.38 electrons, and the two across it 1.66 each on average. These counts move charge from anions to cations, so they compare only between sites with like neighbours, and to about 0.03 electron. In our tests such counts followed large changes of a gradient, but not always those of about 10%.", "At Ag, Ba and Sn, a coarser mesh of k-points may change the gradient by up to a quarter, or by 0.04 × 10²¹ V/m² where it is small.", "Where the asymmetry is near 1, Vzz's sign and axis say little."]}, "run_times": {"this_property": ["r²SCAN+rVV10 single point with electric field gradients, 2 runs (20 atoms): 27 s (180 k-points) and 56 s (432 k-points) on 16 vCPUs (AMD EPYC).", "r²SCAN+rVV10 single point (20 atoms, 180 k-points): 37 s on 16 vCPUs (AMD EPYC).", "Together these used 32 vCPU-minutes."]}}